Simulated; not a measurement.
{"title": "Selective deposition: HfCl₄ [hafnium tetrachloride] on a layer of the inhibitor BuSH [butanethiol] on Si(100)-(2×1), with one NH₂ and one H on each dimer, and every NH₂ on the same side of the row", "layer": {"each_molecule_binds_by": "BuSH + NH₂* → C₄H₉S* + NH₃", "molecules_in_the_full_cell": 4, "molecules_per_nm2": 3.4, "note": "The layer is taken as given here, whether or not it would form and last at a process's temperature."}, "notation": "A star marks what is bound to the surface, and an inhibitor's group is written as its formula in square brackets.", "series": [{"series": "Selective deposition: HfCl₄ [hafnium tetrachloride] on a layer of BuSH [butanethiol] on each surface", "what_changes": "the surface"}, {"series": "Selective deposition: each precursor on a layer of BuSH [butanethiol] on Si(100)-(2×1), with one NH₂ and one H on each dimer, and every NH₂ on the same side of the row", "what_changes": "the precursor"}, {"series": "Selective deposition: HfCl₄ [hafnium tetrachloride] on a layer of each inhibitor on Si(100)-(2×1), with one NH₂ and one H on each dimer, and every NH₂ on the same side of the row", "what_changes": "the inhibitor"}], "method": {"slab": "The slab was cut from the bulk crystal, with 7 atomic layers and an H-capped back. The lowest 2 layers and their H are held. The top's arrangement is the lowest in DFT of several that annealing with the learned potential PET-MAD-S proposed. Learned potentials proposed the layer's packing. For this record DFT relaxed all but the 32 held atoms of the slab's 132 (Si₅₆C₁₆H₅₆S₄), in a periodic cell of 10.87 by 10.87 Å at 90° (1.18 nm²) that is 30 Å high. Those atoms and that height are the full layer's.", "dft": "Plane-wave PAW DFT, with a cutoff of 510 eV (around which the plane waves fade out), a 2×2 mesh of k-points shifted from Γ by 0.5 and 0.5 of a step, Gaussian smearing of 0.01 eV and a dipole correction. Each gas is one molecule in a box, at the same cutoff. Structures were converged on r²SCAN+rVV10's own forces, to 0.05 eV/Å, or at worst 0.1, unless a doubt says otherwise, by our optimiser, in which a learned potential only chooses the next point. Each energy is then a single point with a search for lower electronic states, magnetic ones included. The values in HSE06-D3(BJ), optB88-vdW, rev-vdW-DF2 and ωB97M-V are such single points on r²SCAN+rVV10's structures, and not those methods' own minima or saddles.", "search": "The structures were proposed by the potential PET-MAD (PET-MAD-S 1.6, learned from r²SCAN without spin), with D3(BJ) added. For binding, the whole precursor was dropped on the layer from up to 32 starts, and the lowest were briefly annealed with the layer. A reaction's own start counts as bound too, unless the potential's way in to it has a hump that would hinder it. A lower start behind such a hump is noted, or listed as a reaction if it binds by over 1.8 eV. Each search's energies count from the lowest, in DFT, of a few forms of the layer alone, among them any lower one that it had itself made. These reactions were searched, unless a note says otherwise: the sort that is fastest on the clean face and up to two others, at the roomiest places that the layer leaves, and the likeliest of a few sorts of attack on the inhibitor. For each, the precursor was lowered into the layer from up to 32 starts, held with its bonds half made, and annealed. The lowest structures were climbed to saddles, or scanned along those bonds. Where the top was low, the precursor was also drawn back out by stages, to look for a higher point on its way in. DFT then converged the best path's top and its products, but didn't follow the path between them. A saddle has a negative curvature in DFT along the reacting bonds, and may have soft unstable motions besides. Where none was reached, the top is a structure that springs held, without the springs' energy, which can lie above or below the true saddle. Where the way in has a top too, the values are for the one whose free energy at 500 K is estimated to be higher, and each rate takes whichever is higher by its own method and temperature. A second learned potential also annealed some of the best structures, and its structure is used where DFT found that clearly lower. A lower pose or path, or another reaction altogether, may exist.", "states": "All of these are r²SCAN+rVV10's, unless a key names another method. An atom's number is its place in the cell, and a bonded neighbour is any atom within about 1.3 times the sum of the covalent radii, which at a saddle can be a mere contact. Energies count from the surface before the step, with any arriving gas far away. Bader's charges are left out where their basins were doubtful, and on a slab with covalent bonds between like atoms, where their signs can mislead. Löwdin's are on another scale, and are too positive by the electrons that their orbitals miss, as their mean shows. A slab's gap and edges are those of the whole thin slab at its k-points, surface states and underside included, so they aren't the material's own. Those points omit Γ, so they can overstate even the slab's gap, and serve only to compare states. The dipole is the whole cell's, and is positive where its positive end is on top. The room above a site is the mean distance to the inhibitors' nearest heavy atom from points 1.5, 3 and 4.5 Å above it, each counted up to 6 Å. Positions are those of the precursor and the atoms that hold it, with the vacuum along +z.", "rates": "Rates are by transition-state theory, from each named method's energies on r²SCAN+rVV10's structures, with a value for each temperature. The spread is the range of the methods' logarithms. rev-vdW-DF2 and optB88-vdW are close kin, so their agreement shows little. Gases are ideal, with their translation, rigid rotation, symmetry number and spin. Calculated vibrations are r²SCAN+rVV10's harmonic ones, of the whole molecule and of the surface's light atoms that it engages. A small imaginary one counts as real, and any under 50 cm⁻¹ is raised to that. Vibrations from the clean face are r²SCAN+rVV10's harmonic ones for the same sort of state without the inhibitor, so they leave out any entropy that crowding takes. Estimated vibrations come from a rule of ours, which turns a gas's rigid motions into soft vibrations and is fitted to calculated ones, so their prefactors are only typical ones. On 919 calculated states, most of them outside that fit, it misses the free energy's thermal part by 12% on average (about 13-fold in a rate at 280 °C), and by far more with bulky ligands, so it's shifted to match a like calculated state where there is one. Every site is taken to cover 0.2 nm², to match the calculated one, to ignore its neighbours and to trap each molecule that strikes it while it's empty. Desorption follows from that by detailed balance. “At once” marks a constant over kT/h, about 10¹³ s⁻¹, where this theory fails and no spread is given. A reaction's rate is how fast an unreacted site is converted for good, if that were its only reaction. A product can fall back until its by-product leaves, or until a further step uses it up, which is assumed to take a second. Only the time that a site spends unreacted is counted, so a rate can exceed that step's. The rate includes the wait for a molecule, so it can't exceed the collisions, and methods that all reach that limit may still differ on the barrier. Tunnelling, other conformers and a weakly bound molecule's free gliding are left out, so the spread isn't the whole error. These are single steps on an ideal face, and not rates of growth."}, "known_errors": ["This method's transition states missed our check against measurements: r²SCAN+rVV10 put 18 of 19, mostly of small molecules on silicon and metals, lower against the gas than experiments do, and was off by 0.38 eV on average (76% of their mean size, or 3.7 decades in a rate at 250 °C), and rev-vdW-DF2 by 0.30 eV (59%). A second check judged r²SCAN+rVV10's mean errors by pass marks that we fixed beforehand. Its measurements are mostly of small molecules, and its desorptions mostly of weakly bound ones, near 200 K. The 55 free-energy barriers to desorption from metals were 22% off, mostly too high, which passes, but is no better than guessing one value for all (rev-vdW-DF2 was 30% off, mostly too low, and misses). Without Au and Ag r²SCAN+rVV10's error is 32%, which would miss. The 31 on bare oxides and graphite were 18% off, which passes (rev-vdW-DF2 was 29% off, and misses). The 20 prefactors of desorption were 1.5 decades off, mostly too high, which only just passes, but is no better than guessing one value for all. The 16 free-energy barriers to a first reaction on metals were 26% off, mostly too low, which misses (rev-vdW-DF2 was 26% off, mostly too low, and misses). The 14 free-energy barriers to a layer's decomposition on metals were 51% off, mostly too high, which misses, and is no better than guessing one value for all (rev-vdW-DF2 was 50% off, and misses). The worst was four times too high, in a perfect layer that left its fragments no free site, and 3 more layers gave no value. The 10 chances that a precursor reacts at a collision were 4.2 decades off, too high in 8, which misses, and is no better than guessing one value for all (rev-vdW-DF2 was 4.0 decades off, too high in 8, and misses). About half of those references are our estimates from the dose that saturates a face, whereas the calculation is for its best site. The 12 chances that H₂ or CH₄ reacts at a collision with a metal were 1.6 decades off, too high in 12, which passes (rev-vdW-DF2 was 1.0 decades off, too high in 10, and passes). The 43 full layers' densities were 27% off, which misses. On metals the outcome was right for 42 of 43 molecules that react on heating, and 18 of 27 that leave whole, which misses. Another 5 of its slowest cases hadn't ended. No rate was checked for a precursor of Mo, Ru or Hf, on a native oxide, or for any precursor on a layer.", "The layer is one packing in a small periodic cell, on an ideal slab, and a missing molecule repeats in every cell. A real layer has a range of gaps, and boundaries and dirt, and can spread aside to make room. A co-reactant can also change it, as by hydrolysing a silane's remaining ligands. So these numbers don't say whether a real film grows. No barrier in a layer has been checked against a measurement.", "Forty cases on layers were searched again, from another seed and with twice the effort. In r²SCAN+rVV10, 76 bound states moved by 0.06 eV on average (5% of the binding), and three were lower by 0.2 to 0.9 eV. 126 reactions' tops moved by 0.15 eV (13% of their mean distance from the gas's level): 12 were lower by 0.2 to 1.3 eV, and 14 higher by 0.2 to 1.0. So the fastest rate at 250 °C moved over a hundredfold on 17 of 75 faces. Both searches share their potentials and their rules for sites, and can miss the same path.", "Outside the rates, energies are electronic ones, extrapolated to no smearing, with no zero-point, thermal or entropy terms and no spin–orbit coupling. They hold for this slab and coverage, and the slab's size wasn't varied for this case.", "These are calculated steps on ideal slabs, and no forecast of whether or where a film grows, even where the methods agree. A rule that we built on such steps called 22 of 50 published cases of selective deposition rightly (44%), where always saying “no selectivity” gets 25."], "on_the_full_layer": {"the_layer_alone": {"room_above_the_roomiest_site_Å": 2.5, "loewdin_charges_e": {"mean of all atoms": 0.03}, "gap_eV": {"r²SCAN+rVV10": 1.46, "HSE06-D3(BJ)": 1.92}, "band_edges_from_the_vacuum_eV": {"r²SCAN+rVV10": {"highest_filled": -4.84, "lowest_empty": -3.38}, "HSE06-D3(BJ)": {"highest_filled": -5.16, "lowest_empty": -3.24}}, "dipole_e_Å": 0.15}, "binding": {"value": {"quantity": "adsorption energy of the whole precursor, which is negative where it binds", "eV": {"r²SCAN+rVV10": -0.87, "HSE06-D3(BJ)": -1.08, "optB88-vdW": -0.99, "rev-vdW-DF2": -0.75, "ωB97M-V": -0.98}, "agreement": "The slab's 5 methods with dispersion agree on the sign, and span 0.33 eV, or 38% of r²SCAN+rVV10's value."}, "held_by": "bonding of its Hf to an inhibitor's S", "shortest_distances_Å": {"its Hf to an inhibitor's S": 2.8}, "height_of_its_Hf_above_the_undisturbed_layer's_highest_heavy_atom_Å": -1.3}, "reactions": [{"sort": "an attack at the S that anchors the inhibitor, with a ligand going to the face's Si", "equation": "[C₄H₉S]* + HfCl₄ → Cl* + [C₄H₉S]HfCl₃"}], "not_searched": ["The layer leaves no site for exchange of its Cl with the face's N–H.", "The clean face's reaction Si–H* + HfCl₄ → Si–HfCl₃* + HCl wasn't searched here."], "rates": {"celsius": [150, 250, 350], "gas_pressure_Pa": 10, "log10_collisions_with_a_site_per_second": [4.2, 4.1, 4.1], "the_whole_molecule": {"vibrations": "estimated", "entropy_of_adsorption_J_per_mol_K_at_250_C_and_1_bar": -175, "desorption": {"log10_prefactor_per_second_at_250_C": 17.0, "arrhenius_activation_energy_eV_at_250_C": {"r²SCAN+rVV10": 0.83, "rev-vdW-DF2": 0.71, "optB88-vdW": 0.95, "HSE06-D3(BJ)": 1.04, "ωB97M-V": 0.94}, "log10_rate_constant_per_second": {"r²SCAN+rVV10": [7.1, 9.0, 10.3], "rev-vdW-DF2": [8.5, 10.2, 11.2], "optB88-vdW": [5.6, 7.8, 9.3], "HSE06-D3(BJ)": [4.6, 7.0, 8.6], "ωB97M-V": [5.8, 8.0, 9.4], "spread": [3.9, 3.2, 2.6]}}, "log10_share_of_sites_taken_if_it_did_not_react": {"r²SCAN+rVV10": [-2.9, -4.9, -6.2], "rev-vdW-DF2": [-4.4, -6.1, -7.2], "optB88-vdW": [-1.5, -3.7, -5.2], "HSE06-D3(BJ)": [-0.6, -2.9, -4.5], "ωB97M-V": [-1.7, -3.9, -5.3], "spread": [3.8, 3.2, 2.7]}}, "reactions": [{"equation": "[C₄H₉S]* + HfCl₄ → Cl* + [C₄H₉S]HfCl₃, where the inhibitor's group is in square brackets", "vibrations": "estimated", "over_its_transition_state_from_the_bound_molecule": {"log10_prefactor_per_second_at_250_C": 13.1, "arrhenius_activation_energy_eV_at_250_C": {"r²SCAN+rVV10": 1.44, "rev-vdW-DF2": 1.34, "optB88-vdW": 1.34, "HSE06-D3(BJ)": 1.44, "ωB97M-V": 1.44}, "log10_rate_constant_per_second": {"r²SCAN+rVV10": [-4.0, -0.8, 1.5], "rev-vdW-DF2": [-2.8, 0.2, 2.3], "optB88-vdW": [-2.8, 0.2, 2.3], "HSE06-D3(BJ)": [-4.1, -0.8, 1.4], "ωB97M-V": [-4.0, -0.8, 1.5], "spread": [1.3, 1.0, 0.9]}}, "log10_reverse_rate_constant_per_second": {"r²SCAN+rVV10": [5.2, 6.7, 7.8], "rev-vdW-DF2": [6.1, 7.4, 8.3], "optB88-vdW": [6.2, 7.5, 8.4], "HSE06-D3(BJ)": [5.5, 6.9, 7.9], "ωB97M-V": [5.4, 6.8, 7.9], "spread": [1.0, 0.8, 0.6]}, "log10_chance_that_a_colliding_molecule_reacts_before_it_leaves": {"r²SCAN+rVV10": [-11.1, -9.8, -8.8], "rev-vdW-DF2": [-11.4, -10.0, -9.0], "optB88-vdW": [-8.4, -7.6, -7.0], "HSE06-D3(BJ)": [-8.7, -7.8, -7.1], "ωB97M-V": [-9.9, -8.7, -7.9], "spread": [3.0, 2.4, 2.0]}, "log10_rate_per_site_per_second": {"r²SCAN+rVV10": [-7.0, -5.7, -4.7], "rev-vdW-DF2": [-7.2, -5.9, -4.9], "optB88-vdW": [-4.3, -3.5, -2.9], "HSE06-D3(BJ)": [-4.6, -3.7, -3.1], "ωB97M-V": [-5.7, -4.6, -3.9], "spread": [2.9, 2.4, 2.0]}}]}}, "on_the_layer_with_one_molecule_missing": {"the_layer_alone": {"room_above_the_roomiest_site_Å": 3.6, "loewdin_charges_e": {"mean of all atoms": 0.04}, "gap_eV": {"r²SCAN+rVV10": 1.53, "HSE06-D3(BJ)": 1.98}, "band_edges_from_the_vacuum_eV": {"r²SCAN+rVV10": {"highest_filled": -4.8, "lowest_empty": -3.27}, "HSE06-D3(BJ)": {"highest_filled": -5.11, "lowest_empty": -3.13}}, "dipole_e_Å": 0.24}, "binding": {"value": {"quantity": "adsorption energy of the whole precursor, which is negative where it binds", "eV": {"r²SCAN+rVV10": -1.47, "HSE06-D3(BJ)": -1.68, "optB88-vdW": -1.56, "rev-vdW-DF2": -1.32, "ωB97M-V": -1.64}, "agreement": "The slab's 5 methods with dispersion agree on the sign, and span 0.36 eV, or 24% of r²SCAN+rVV10's value."}, "held_by": "bonding of its Hf to the face's N, bonding of its Hf to an inhibitor's S and hydrogen bonding of its Cl to the face's H", "shortest_distances_Å": {"its Cl to the face's H": 2.55, "its Hf to an inhibitor's S": 2.82, "its Hf to the face's N": 2.43}, "height_of_its_Hf_above_the_undisturbed_layer's_highest_heavy_atom_Å": -1.6}, "reactions": [{"sort": "exchange of its Cl with the face's N–H", "equation": "N–H* + HfCl₄ → N–HfCl₃* + HCl"}, {"sort": "an attack at the S that anchors the inhibitor, with a ligand going to the face's Si", "equation": "[C₄H₉S]* + HfCl₄ → Cl* + [C₄H₉S]HfCl₃"}], "not_searched": ["The clean face's reaction Si–H* + HfCl₄ → Si–HfCl₃* + HCl wasn't searched here."], "rates": {"celsius": [150, 250, 350], "gas_pressure_Pa": 10, "log10_collisions_with_a_site_per_second": [4.2, 4.1, 4.1], "the_whole_molecule": {"vibrations": "estimated", "entropy_of_adsorption_J_per_mol_K_at_250_C_and_1_bar": -197, "desorption": {"log10_prefactor_per_second_at_250_C": 18.2, "arrhenius_activation_energy_eV_at_250_C": {"r²SCAN+rVV10": 1.4, "rev-vdW-DF2": 1.25, "optB88-vdW": 1.49, "HSE06-D3(BJ)": 1.61, "ωB97M-V": 1.57}, "log10_rate_constant_per_second": {"r²SCAN+rVV10": [1.5, 4.7, 6.9], "rev-vdW-DF2": [3.3, 6.2, 8.1], "optB88-vdW": [0.4, 3.8, 6.1], "HSE06-D3(BJ)": [-0.9, 2.7, 5.2], "ωB97M-V": [-0.5, 3.1, 5.5], "spread": [4.2, 3.5, 2.9]}}, "log10_share_of_sites_taken_if_it_did_not_react": {"r²SCAN+rVV10": [0.0, -0.7, -2.8], "rev-vdW-DF2": [-0.1, -2.1, -4.0], "optB88-vdW": [0.0, -0.2, -2.1], "HSE06-D3(BJ)": [0.0, 0.0, -1.2], "ωB97M-V": [0.0, 0.0, -1.5], "spread": [0.1, 2.1, 2.8]}}, "reactions": [{"equation": "N–H* + HfCl₄ → N–HfCl₃* + HCl"}, {"equation": "[C₄H₉S]* + HfCl₄ → Cl* + [C₄H₉S]HfCl₃, where the inhibitor's group is in square brackets", "vibrations": "calculated and estimated", "over_its_transition_state_from_the_bound_molecule": {"log10_prefactor_per_second_at_250_C": 13.1, "arrhenius_activation_energy_eV_at_250_C": {"r²SCAN+rVV10": 1.42, "rev-vdW-DF2": 1.28, "optB88-vdW": 1.31, "HSE06-D3(BJ)": 1.39, "ωB97M-V": 1.49}, "log10_rate_constant_per_second": {"r²SCAN+rVV10": [-3.8, -0.6, 1.6], "rev-vdW-DF2": [-2.1, 0.8, 2.8], "optB88-vdW": [-2.5, 0.5, 2.5], "HSE06-D3(BJ)": [-3.4, -0.3, 1.9], "ωB97M-V": [-4.7, -1.3, 1.0], "spread": [2.6, 2.1, 1.8]}}, "log10_reverse_rate_constant_per_second": {"r²SCAN+rVV10": [5.4, 6.9, 7.9], "rev-vdW-DF2": [6.6, 7.8, 8.7], "optB88-vdW": [6.2, 7.5, 8.4], "HSE06-D3(BJ)": [6.0, 7.3, 8.3], "ωB97M-V": [4.6, 6.2, 7.4], "spread": [2.0, 1.6, 1.3]}, "desorption_of_its_by_product": {"log10_prefactor_per_second_at_250_C": 20.6, "arrhenius_activation_energy_eV_at_250_C": {"r²SCAN+rVV10": 1.32, "rev-vdW-DF2": 1.2, "optB88-vdW": 1.56, "HSE06-D3(BJ)": 1.58, "ωB97M-V": 1.58}, "log10_rate_constant_per_second": {"r²SCAN+rVV10": [5.0, 8.0, 10.0], "rev-vdW-DF2": [6.4, 9.1, 10.9], "optB88-vdW": [2.1, 5.6, 8.0], "HSE06-D3(BJ)": [1.8, 5.5, 7.9], "ωB97M-V": [1.8, 5.4, 7.9], "spread": [4.6, 3.7, 3.0]}}, "log10_chance_that_a_colliding_molecule_reacts_before_it_leaves": {"r²SCAN+rVV10": [-5.9, -5.4, -5.3], "rev-vdW-DF2": [-5.8, -5.4, -5.3], "optB88-vdW": [-7.0, -5.2, -4.1], "HSE06-D3(BJ)": [-6.6, -4.9, -3.8], "ωB97M-V": [-7.0, -5.2, -4.6], "spread": [1.2, 0.5, 1.5]}, "log10_rate_per_site_per_second_if_it_were_the_only_reaction": {"r²SCAN+rVV10": [-4.4, -1.3, -1.2], "rev-vdW-DF2": [-2.6, -1.3, -1.2], "optB88-vdW": [-6.6, -1.6, -0.1], "HSE06-D3(BJ)": [-7.5, -2.2, 0.2], "ωB97M-V": [-7.5, -2.2, -0.5], "spread": [4.9, 0.9, 1.4]}}]}}, "run_times": ["annealing of the layer with the learned potential PET-MAD and D3(BJ), 2 runs (121 to 132 atoms): 238 to 327 s each on 16 vCPUs (Intel Xeon).", "search for the precursor's poses on the layer with the learned potential PET-MAD and D3(BJ), 2 runs (126 to 137 atoms): 331 to 405 s each on 16 vCPUs (Intel Xeon).", "search for the precursor's reaction in the layer with the learned potential PET-MAD and D3(BJ), 3 runs (126 to 137 atoms): 1,481 to 2,011 s each on 16 vCPUs (Intel Xeon).", "r²SCAN+rVV10 relaxation of a molecule in the DFT code, with the learned potential PET-MAD choosing the steps, 4 runs (2 to 18 atoms): 12 to 125 s each on 8 vCPUs (AMD EPYC, Intel Xeon).", "r²SCAN+rVV10 single point of a molecule in the DFT code, with a search for lower electronic states, 4 runs (2 to 18 atoms): 12 to 140 s each on 8 vCPUs (AMD EPYC, Intel Xeon).", "r²SCAN+rVV10 relaxation, with the learned potential PET-MAD choosing the steps, 21 runs (108 to 137 atoms): 30 to 839 s each on 16 vCPUs (AMD EPYC, Intel Xeon).", "anneals by molecular dynamics, and relaxations with a learned potential, and not DFT, 5 runs (126 to 137 atoms): 131 to 165 s each on one shared H100.", "r²SCAN+rVV10 single point, with a search for lower electronic states, 16 runs (108 to 137 atoms): 120 to 576 s each on 16 vCPUs (AMD EPYC, Intel Xeon).", "r²SCAN+rVV10 search for a saddle in the DFT code, with the learned potential PET-MAD choosing the steps, 5 runs (126 to 137 atoms): 94 to 386 s each on 16 vCPUs (AMD EPYC, Intel Xeon).", "rev-vdW-DF2 single point, with a search for lower electronic states, 3 runs (119 to 132 atoms): 85 to 596 s each on 16 vCPUs (AMD EPYC, Intel Xeon).", "optB88-vdW single point, with a search for lower electronic states, 3 runs (119 to 132 atoms): 55 to 187 s each on 16 vCPUs (AMD EPYC, Intel Xeon).", "HSE06-D3(BJ) single point, with a search for lower electronic states, 3 runs (119 to 132 atoms): 350 to 995 s each on 16 vCPUs (AMD EPYC, Intel Xeon).", "ωB97M-V single point, with a search for lower electronic states, 3 runs (119 to 132 atoms): 1,198 to 2,741 s each on 16 vCPUs (AMD EPYC, Intel Xeon).", "rev-vdW-DF2 single point of a molecule in the DFT code, with a search for lower electronic states, 4 runs (2 to 18 atoms): 10 to 82 s each on 8 vCPUs (AMD EPYC, Intel Xeon).", "optB88-vdW single point of a molecule in the DFT code, with a search for lower electronic states, 4 runs (2 to 18 atoms): 10 to 80 s each on 8 vCPUs (AMD EPYC, Intel Xeon).", "HSE06-D3(BJ) single point of a molecule in the DFT code, with a search for lower electronic states, 2 runs (2 to 5 atoms): 10 to 21 s each on 8 vCPUs (AMD EPYC).", "ωB97M-V single point of a molecule in the DFT code, with a search for lower electronic states, 2 runs (2 to 5 atoms): 26 to 46 s each on 8 vCPUs (AMD EPYC).", "HSE06-D3(BJ) single point of a molecule in the DFT code, with a search for lower electronic states, 2 runs (18 atoms): 96 to 144 s each on 16 vCPUs (Intel Xeon).", "ωB97M-V single point of a molecule in the DFT code, with a search for lower electronic states, 2 runs (18 atoms): 245 to 287 s each on 16 vCPUs (Intel Xeon).", "rev-vdW-DF2 single points on 4 structures in the DFT code, with a search for lower electronic states (137 atoms): 692 s on 16 vCPUs (Intel Xeon).", "optB88-vdW single points on 4 structures in the DFT code, with a search for lower electronic states (137 atoms): 912 s on 16 vCPUs (Intel Xeon).", "HSE06-D3(BJ) single points on 4 structures in the DFT code, with a search for lower electronic states (137 atoms): 5,009 s on 16 vCPUs (Intel Xeon).", "ωB97M-V single points on 4 structures in the DFT code, with a search for lower electronic states (137 atoms): 15,582 s on 16 vCPUs (Intel Xeon).", "r²SCAN+rVV10 force constants by finite differences in the DFT code, 4 runs (121 to 137 atoms): 676 to 3,194 s each on 16 vCPUs (Intel Xeon).", "r²SCAN+rVV10 force constants by finite differences in the DFT code (5 atoms): 136 s on 8 vCPUs (Intel Xeon).", "r²SCAN+rVV10 held relaxation, with the learned potential PET-MAD choosing the steps (126 atoms): 160 s on 16 vCPUs (Intel Xeon).", "rev-vdW-DF2 single points on 9 structures in the DFT code, with a search for lower electronic states (126 atoms): 1,919 s on 16 vCPUs (Intel Xeon).", "optB88-vdW single points on 9 structures in the DFT code, with a search for lower electronic states (126 atoms): 1,328 s on 16 vCPUs (Intel Xeon).", "HSE06-D3(BJ) single points on 9 structures in the DFT code, with a search for lower electronic states (126 atoms): 3,464 s on 16 vCPUs (AMD EPYC).", "ωB97M-V single points on 9 structures in the DFT code, with a search for lower electronic states (126 atoms): 23,976 s on 16 vCPUs (Intel Xeon)."]}